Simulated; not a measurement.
{"formula": "MoS2", "space_group": "P6_3/mmc", "property": "point defect", "of": {"defect": "Fe on Mo's site"}, "method": {"name": "r²SCAN+rVV10 supercell at one k-point, searched from several starting structures in PBEsol, corrected for its size, and set against HSE06's band edges, with the energies of the states that are stable or nearly so from a larger supercell of 114 atoms", "program": "VASP 6.6.1, with our DFT code for the band edges and the permittivity, and pydefect 0.10.1 for the correction", "known_error": "Twenty-nine levels of Ti to Cu, nearly all in tetrahedral semiconductors, were 0.2 eV from measured ones on average, but both in gaps of over 3.5 eV were 0.8 too high; formation energies were 0.5 eV off for Schottky and Frenkel pairs, nearly all in halides, and a like calculation of neutral oxygen vacancies was 0.8 eV off; those tests had no larger supercell. This method failed a later check on 3d metals on a host atom's site, though it would have passed without the cases in Ge. It missed 8 of 35 measured levels, and we allowed at most a fifth. With each missed one put at a band edge, it was off by 19% of the gap on average, and a guess of mid-gap by 23%. That leaves out 10 more, which it hadn't been run for. Of the 19 in hosts other than Ge it missed 1, and was off by 10%, against that guess's 24%."}, "notes": ["Charges from +2 to −4 were calculated, in a supercell of 54 atoms whose images lie 9.5 Å apart. There, at one mean-value k-point, away from Γ, VASP relaxed 39 defect structures with PBEsol, and then, with r²SCAN+rVV10, the best at each charge that the defect held. A relaxation stops, often at its first step in the second functional, once it is predicted to gain under 4 meV more in the first or 8 meV in the second, and that gain is counted. One that runs out of steps may have up to 50 meV left. The size correction (after Kumagai and Oba) uses a static permittivity of 5.8 to 14.8 by axis."], "caution": "Some of these results are doubtful; see the notes after them.", "values": {"host_band_gap_eV": 1.47, "stable_charges": [1, 0, -1, -2], "transition_levels": [{"charges": "+1/0", "above_valence_band_eV": 0.18, "below_conduction_band_eV": 1.3}, {"charges": "0/-1", "above_valence_band_eV": 0.74, "below_conduction_band_eV": 0.73}, {"charges": "-1/-2", "above_valence_band_eV": 1.23, "below_conduction_band_eV": 0.25}], "formation_energy_with_fermi_level_at_valence_band_top_eV": {"+2": 2.41, "+1": 2.11, "0": 2.29, "-1": 3.03, "-2": 4.25}, "formation_energy_with_fermi_level_in_mid_gap_eV": 2.29, "growth_for_these_energies": {"favours_the_defect": "most", "chemical_potentials_from_elements_at_0_K_eV": {"Fe": -0.44, "Mo": -1.71}, "in_equilibrium_with": ["solid FeS₂ from the Materials Project"]}, "unpaired_electrons": {"+1": 1, "0": 2, "-1": 3, "-2": 4}, "capture_of_a_carrier": {"charge_before": -1, "captures": "hole", "zero_phonon_line_eV": 0.74, "relaxation_energy_eV": 0.05, "mean_phonon_energy_meV": null, "huang_rhys_factor": null, "classical_barrier_to_nonradiative_capture_eV": null, "emission_peak_if_radiative_eV": 0.69, "emission_width_at_300_K_eV": 0.12}}, "structure": {"cell": {"a": 3.173, "c": 12.435}, "sites": [["Mo", "2c", "1/3", "2/3", 0.25], ["S", "4f", "1/3", "2/3", 0.6249]], "relaxed_in": "r²SCAN+rVV10", "starting_structure": "a measured one from the Crystallography Open Database"}, "ground_state": {"method": "r²SCAN+rVV10", "program": "our DFT code", "energy_above_hull_meV_per_atom": 0, "magnetic_order": "none"}, "notes_on_the_results": {"notes": ["Aligned by the mean electrostatic potential, HSE06's valence-band top lies 0.28 eV below r²SCAN+rVV10's, and its conduction-band bottom 0.18 eV above r²SCAN+rVV10's, whose gap is 1.02 eV with the supercell's settings. Unless it is said below, a deep level stays put while those edges move, so its depth changes by that edge's shift.", "With r²SCAN+rVV10, VASP also relaxed the states that are stable or nearly so in a larger supercell, of 114 atoms whose images lie 13.8 Å apart, and corrected them likewise. That changed their energies by +0.23 eV at +2, +0.11 eV at +1, +0.07 eV at 0, −0.01 eV at −1 and +0.05 eV at −2. The results include those changes, while the structures, the relaxation that follows a capture and any other state's energy are the first cell's. Counting from the valence-band top, the first cell alone gave (+1/0) at 0.21 eV; (0/−1) at 0.82 eV; (−1/−2) at 1.17 eV.", "At a charge of −2, with four unpaired electrons and 70% of the atoms' spin on one Fe, it has 6 S at 2.25 to 2.42 Å, where Mo had 6 S at 2.40 Å. At a charge of −1, with three unpaired electrons and 61% of the atoms' spin on one Fe, it has 6 S at 2.29 Å, where Mo had 6 S at 2.40 Å. At a charge of 0, with two unpaired electrons and 54% of the atoms' spin on one Fe, it has 6 S at 2.28 Å, where Mo had 6 S at 2.40 Å. At a charge of +1, with one unpaired electron and 49% of the atoms' spin on one Fe, it has 6 S at 2.26 to 2.30 Å, where Mo had 6 S at 2.40 Å.", "At a charge of −1 the defect can capture a hole from the valence-band top, which frees 0.74 eV. The atoms then move, by 1.4 amu^½ Å in mass-weighted distance, and give 0.05 eV to phonons, so the emission peaks at 0.69 eV. They relax too little within the cell for the phonons' energy to be told from noise, but by a classical estimate the band is 0.12 eV wide at half its height at 300 K. As it came, that energy is 21 meV, for a Huang–Rhys factor of 2.6, which is only for information. The two states' parabolas cross 2.2 eV up, which is the classical barrier to capture without light. Any error in HSE06's gap passes into these energies. This isn't the light of a transition within Fe's own d or f shells, which wasn't calculated. With so little relaxation the barrier can't be told from noise either. In our tests in GaN, this method's emission peaks were 0.15 to 0.9 eV too low.", "Where Fe has a partly filled d or f shell, its levels are less sure, since r²SCAN misplaces such a shell. That near the conduction-band bottom, and at so high a charge, (−1/−2) may not lie in the gap at all, given the error of the correction for the cell's size.", "At a charge of +2, where it isn't stable, the last carriers may be the band's own, which only so small a cell holds near the defect. The level (+1/0) lies inside r²SCAN's own valence band, and would leave the gap if it moved with that edge to HSE06's. Only the nearest neighbours are listed, so longer bonds may be left out.", "The remaining notes are on the crystal's structure and ground state.", "At its size, the gap in r²SCAN+rVV10 is typically 20 to 40% too narrow, by our tests, and can be under half the real one."]}, "run_times": {"this_property": ["Our DFT code, r²SCAN single point, 2 runs (6 atoms): 4 s (98 k-points) and 9 s (432 k-points) on 4 vCPUs (Intel Xeon).", "Our DFT code, r²SCAN single point with band energies, 4 runs (6 atoms): from 7 s (98 k-points, bands at 8 k-points) to 11 s (98 k-points, bands at 79 k-points) on 4 vCPUs (Intel Xeon), summing to 34 s.", "Our DFT code, HSE06 single point with band energies (6 atoms, 243 k-points, bands at 4 k-points): 47 s on 16 vCPUs (Intel Xeon).", "Our DFT code, r²SCAN DFPT Γ-point phonons, permittivity and Born charges with their ground state (6 atoms, 243 k-points, 243-point k-mesh for the density and further k-points of its own for the field's response): 12 s on 16 vCPUs (Intel Xeon).", "pydefect, finite-size charge corrections, 42 runs: 2 to 3 s each on 4 vCPUs, summing to 86 s.", "Its runs, timed or not, include those on the perfect crystal, and any on an element, but not those behind its hull of competing phases."]}}